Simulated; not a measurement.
{"series": "A free film of monoclinic (P2₁/c) Hf0.5Zr0.5O2 with (100) faces, 6 layers of cations thick, at its crystal's own lattice, with n × (HCl taken up) on each face of the cell", "what_changes": "the number n", "about": "These values are gathered from the members' own records, and the series may have further members that aren't given here. A pair of members is compared in the methods that have both. The methods disagree on it if two put it in opposite orders, each by more than any stated margin, and it's otherwise too close to tell if one is within that margin. Signs are counted likewise. A percentage is null where the mean size is within the margin. Agreement between methods doesn't show that they're right.", "quantities": [{"quantity": "the mean surface energy of its two faces, against free HCl at 0 K, in J/m²", "methods_and_checks": ["Single points, in VASP unless another code is named, on r²SCAN+rVV10 structures that the learned potential PET-MAD searched, at 0 K with static nuclei. One-shot HSE06 is HSE06's energy and levels on r²SCAN+rVV10's orbitals, without self-consistency. It hasn't been checked against measurements. A search with twice the effort, from another seed, found a lower form, by over 0.02 J/m², in 3 of 34 films with an ending or moved ions that keep their phase. The largest gain was 0.09 J/m², or 8% of their mean surface energy. The records give the forms so found, but a film with no such start may have missed as much."], "members": [{"member": "n = 1", "note": "It was cut through a plane of cations, which left at least one face grooved or stepped, with its outer plane only partly filled. Its layers here are equal groups of cations in order of their heights as cut, and one may span two planes. It lies on another cut of the crystal than the one that breaks the fewest bonds, on which it ended higher or left its phase. Like films may lie on either cut, and a difference between them can be mainly due to that. The bare film that its change counts from lies on another cut of the crystal, so that change includes rearranging the film from one cut to the other. Its cut leaves two unlike faces.", "r²SCAN+rVV10": 0.807, "r²SCAN": 0.644, "PBEsol": 0.599, "LDA": 0.682, "one-shot HSE06": 0.547, "HSE06": 0.542}, {"member": "n = 2", "r²SCAN+rVV10": -0.201, "r²SCAN": -0.169, "PBEsol": -0.192, "LDA": -0.442, "one-shot HSE06": -0.079, "HSE06": -0.083}], "agreement": {"margin": 0.02, "all methods": {"on_each_member's_sign": {"agree": 2, "disagree": 0}, "on_each_pair's_order": {"agree": 1, "disagree": 0}}, "r²SCAN against r²SCAN+rVV10": {"on_each_member's_sign": {"agree": 2, "disagree": 0}, "on_each_pair's_order": {"agree": 1, "disagree": 0}, "mean_difference": -0.0655, "mean_absolute_difference_as_percent_of_the_mean_size": 19.3, "mean_absolute_difference_in_changes_between_members_as_percent_of_their_mean_size": 19.3}, "PBEsol against r²SCAN+rVV10": {"on_each_member's_sign": {"agree": 2, "disagree": 0}, "on_each_pair's_order": {"agree": 1, "disagree": 0}, "mean_difference": -0.0995, "mean_absolute_difference_as_percent_of_the_mean_size": 21.5, "mean_absolute_difference_in_changes_between_members_as_percent_of_their_mean_size": 21.5}, "LDA against r²SCAN+rVV10": {"on_each_member's_sign": {"agree": 2, "disagree": 0}, "on_each_pair's_order": {"agree": 1, "disagree": 0}, "mean_difference": -0.183, "mean_absolute_difference_as_percent_of_the_mean_size": 36.3, "mean_absolute_difference_in_changes_between_members_as_percent_of_their_mean_size": 11.5}, "one-shot HSE06 against r²SCAN+rVV10": {"on_each_member's_sign": {"agree": 2, "disagree": 0}, "on_each_pair's_order": {"agree": 1, "disagree": 0}, "mean_difference": -0.069, "mean_absolute_difference_as_percent_of_the_mean_size": 37.9, "mean_absolute_difference_in_changes_between_members_as_percent_of_their_mean_size": 37.9}, "HSE06 against r²SCAN+rVV10": {"on_each_member's_sign": {"agree": 2, "disagree": 0}, "on_each_pair's_order": {"agree": 1, "disagree": 0}, "mean_difference": -0.0735, "mean_absolute_difference_as_percent_of_the_mean_size": 38.0, "mean_absolute_difference_in_changes_between_members_as_percent_of_their_mean_size": 38.0}}}, {"quantity": "the film's energy over the compound's usual crystal, against free HCl at 0 K, in meV per cation", "methods_and_checks": ["Single points, in VASP unless another code is named, on r²SCAN+rVV10 structures that the learned potential PET-MAD searched, at 0 K with static nuclei. One-shot HSE06 is HSE06's energy and levels on r²SCAN+rVV10's orbitals, without self-consistency. It hasn't been checked against measurements. A search with twice the effort, from another seed, found a lower form, by over 0.02 J/m², in 3 of 34 films with an ending or moved ions that keep their phase. The largest gain was 0.09 J/m², or 8% of their mean surface energy. The records give the forms so found, but a film with no such start may have missed as much."], "members": [{"member": "n = 1", "note": "It was cut through a plane of cations, which left at least one face grooved or stepped, with its outer plane only partly filled. Its layers here are equal groups of cations in order of their heights as cut, and one may span two planes. It lies on another cut of the crystal than the one that breaks the fewest bonds, on which it ended higher or left its phase. Like films may lie on either cut, and a difference between them can be mainly due to that. The bare film that its change counts from lies on another cut of the crystal, so that change includes rearranging the film from one cut to the other. Its cut leaves two unlike faces.", "r²SCAN+rVV10": 230.4, "r²SCAN": 183.7, "PBEsol": 171.1, "LDA": 194.7, "one-shot HSE06": 156.2, "HSE06": 154.8}, {"member": "n = 2", "r²SCAN+rVV10": -57.4, "r²SCAN": -48.3, "PBEsol": -54.9, "LDA": -126.2, "one-shot HSE06": -22.5, "HSE06": -23.7}], "agreement": {"margin": 3.0, "all methods": {"on_each_member's_sign": {"agree": 2, "disagree": 0}, "on_each_pair's_order": {"agree": 1, "disagree": 0}}, "r²SCAN against r²SCAN+rVV10": {"on_each_member's_sign": {"agree": 2, "disagree": 0}, "on_each_pair's_order": {"agree": 1, "disagree": 0}, "mean_difference": -18.8, "mean_absolute_difference_as_percent_of_the_mean_size": 19.4, "mean_absolute_difference_in_changes_between_members_as_percent_of_their_mean_size": 19.4}, "PBEsol against r²SCAN+rVV10": {"on_each_member's_sign": {"agree": 2, "disagree": 0}, "on_each_pair's_order": {"agree": 1, "disagree": 0}, "mean_difference": -28.4, "mean_absolute_difference_as_percent_of_the_mean_size": 21.5, "mean_absolute_difference_in_changes_between_members_as_percent_of_their_mean_size": 21.5}, "LDA against r²SCAN+rVV10": {"on_each_member's_sign": {"agree": 2, "disagree": 0}, "on_each_pair's_order": {"agree": 1, "disagree": 0}, "mean_difference": -52.3, "mean_absolute_difference_as_percent_of_the_mean_size": 36.3, "mean_absolute_difference_in_changes_between_members_as_percent_of_their_mean_size": 11.5}, "one-shot HSE06 against r²SCAN+rVV10": {"on_each_member's_sign": {"agree": 2, "disagree": 0}, "on_each_pair's_order": {"agree": 1, "disagree": 0}, "mean_difference": -19.7, "mean_absolute_difference_as_percent_of_the_mean_size": 37.9, "mean_absolute_difference_in_changes_between_members_as_percent_of_their_mean_size": 37.9}, "HSE06 against r²SCAN+rVV10": {"on_each_member's_sign": {"agree": 2, "disagree": 0}, "on_each_pair's_order": {"agree": 1, "disagree": 0}, "mean_difference": -20.9, "mean_absolute_difference_as_percent_of_the_mean_size": 38.0, "mean_absolute_difference_in_changes_between_members_as_percent_of_their_mean_size": 38.0}}}, {"quantity": "the film's gap, in eV", "methods_and_checks": ["Single points, in VASP unless another code is named, on r²SCAN+rVV10 structures that the learned potential PET-MAD searched, at 0 K with static nuclei. One-shot HSE06 is HSE06's energy and levels on r²SCAN+rVV10's orbitals, without self-consistency. The crystals' ionisation energies in HSE06, one-shot or self-consistent, against 9 from photoemission on oxides and GaN: 7% off on average (our mark is 10%), and 3 are too large in size; the changes between them are 71% off (mark 50%), and 24 of 27 go the right way. This missed our marks. A search with twice the effort, from another seed, found a lower form, by over 0.02 J/m², in 3 of 34 films with an ending or moved ions that keep their phase. The largest gain was 0.09 J/m², or 8% of their mean surface energy. The records give the forms so found, but a film with no such start may have missed as much. With hydrogen on the faces, the levels depend on which of several nearly tied arrangements is lowest. In 33 of our first 94 watered films with several forms, those within 0.1 eV of each other differed by over 0.5 eV in the vacuum's step, and by up to 1.9 eV, or 30% of an ionisation energy. One-shot gaps are wider than self-consistent ones by 10% in TiO2, 32% in CeO2, and within 5% of them in our other compounds that had both."], "members": [{"member": "n = 1", "note": "It was cut through a plane of cations, which left at least one face grooved or stepped, with its outer plane only partly filled. Its layers here are equal groups of cations in order of their heights as cut, and one may span two planes. It lies on another cut of the crystal than the one that breaks the fewest bonds, on which it ended higher or left its phase. Like films may lie on either cut, and a difference between them can be mainly due to that. The bare film that its change counts from lies on another cut of the crystal, so that change includes rearranging the film from one cut to the other. Its cut leaves two unlike faces.", "r²SCAN+rVV10": 4.31, "one-shot HSE06": 5.54, "HSE06": 5.39}, {"member": "n = 2", "r²SCAN+rVV10": 3.74, "one-shot HSE06": 4.83, "HSE06": 4.66}], "agreement": {"margin": 0.05, "all methods": {"on_each_member's_sign": {"agree": 2, "disagree": 0}, "on_each_pair's_order": {"agree": 1, "disagree": 0}}, "one-shot HSE06 against r²SCAN+rVV10": {"on_each_member's_sign": {"agree": 2, "disagree": 0}, "on_each_pair's_order": {"agree": 1, "disagree": 0}, "mean_difference": 1.16, "mean_absolute_difference_as_percent_of_the_mean_size": 28.8, "mean_absolute_difference_in_changes_between_members_as_percent_of_their_mean_size": 24.6}, "HSE06 against r²SCAN+rVV10": {"on_each_member's_sign": {"agree": 2, "disagree": 0}, "on_each_pair's_order": {"agree": 1, "disagree": 0}, "mean_difference": 1.0, "mean_absolute_difference_as_percent_of_the_mean_size": 24.8, "mean_absolute_difference_in_changes_between_members_as_percent_of_their_mean_size": 28.1}}}, {"quantity": "the crystal's ionisation energy through the film's faces, as their mean, in eV", "methods_and_checks": ["Single points, in VASP unless another code is named, on r²SCAN+rVV10 structures that the learned potential PET-MAD searched, at 0 K with static nuclei. One-shot HSE06 is HSE06's energy and levels on r²SCAN+rVV10's orbitals, without self-consistency. The crystals' ionisation energies in HSE06, one-shot or self-consistent, against 9 from photoemission on oxides and GaN: 7% off on average (our mark is 10%), and 3 are too large in size; the changes between them are 71% off (mark 50%), and 24 of 27 go the right way. This missed our marks. A search with twice the effort, from another seed, found a lower form, by over 0.02 J/m², in 3 of 34 films with an ending or moved ions that keep their phase. The largest gain was 0.09 J/m², or 8% of their mean surface energy. The records give the forms so found, but a film with no such start may have missed as much. With hydrogen on the faces, the levels depend on which of several nearly tied arrangements is lowest. In 33 of our first 94 watered films with several forms, those within 0.1 eV of each other differed by over 0.5 eV in the vacuum's step, and by up to 1.9 eV, or 30% of an ionisation energy. One-shot gaps are wider than self-consistent ones by 10% in TiO2, 32% in CeO2, and within 5% of them in our other compounds that had both."], "members": [{"member": "n = 1", "note": "It was cut through a plane of cations, which left at least one face grooved or stepped, with its outer plane only partly filled. Its layers here are equal groups of cations in order of their heights as cut, and one may span two planes. It lies on another cut of the crystal than the one that breaks the fewest bonds, on which it ended higher or left its phase. Like films may lie on either cut, and a difference between them can be mainly due to that. The bare film that its change counts from lies on another cut of the crystal, so that change includes rearranging the film from one cut to the other. Its cut leaves two unlike faces.", "r²SCAN+rVV10": 8.25, "one-shot HSE06": 8.98, "HSE06": 8.98}, {"member": "n = 2", "r²SCAN+rVV10": 8.63, "one-shot HSE06": 9.36, "HSE06": 9.4}], "agreement": {"margin": 0.05, "all methods": {"on_each_member's_sign": {"agree": 2, "disagree": 0}, "on_each_pair's_order": {"agree": 1, "disagree": 0}}, "one-shot HSE06 against r²SCAN+rVV10": {"on_each_member's_sign": {"agree": 2, "disagree": 0}, "on_each_pair's_order": {"agree": 1, "disagree": 0}, "mean_difference": 0.73, "mean_absolute_difference_as_percent_of_the_mean_size": 8.6, "mean_absolute_difference_in_changes_between_members_as_percent_of_their_mean_size": 0.0}, "HSE06 against r²SCAN+rVV10": {"on_each_member's_sign": {"agree": 2, "disagree": 0}, "on_each_pair's_order": {"agree": 1, "disagree": 0}, "mean_difference": 0.75, "mean_absolute_difference_as_percent_of_the_mean_size": 8.9, "mean_absolute_difference_in_changes_between_members_as_percent_of_their_mean_size": 10.5}}}, {"quantity": "the energy of the change from the bare film, against free HCl at 0 K, in eV for each (HCl taken up)", "methods_and_checks": ["Single points, in VASP unless another code is named, on r²SCAN+rVV10 structures that the learned potential PET-MAD searched, at 0 K with static nuclei. One-shot HSE06 is HSE06's energy and levels on r²SCAN+rVV10's orbitals, without self-consistency. It hasn't been checked against measurements. A search with twice the effort, from another seed, found a lower form, by over 0.02 J/m², in 3 of 34 films with an ending or moved ions that keep their phase. The largest gain was 0.09 J/m², or 8% of their mean surface energy. The records give the forms so found, but a film with no such start may have missed as much."], "members": [{"member": "n = 1", "note": "It was cut through a plane of cations, which left at least one face grooved or stepped, with its outer plane only partly filled. Its layers here are equal groups of cations in order of their heights as cut, and one may span two planes. It lies on another cut of the crystal than the one that breaks the fewest bonds, on which it ended higher or left its phase. Like films may lie on either cut, and a difference between them can be mainly due to that. The bare film that its change counts from lies on another cut of the crystal, so that change includes rearranging the film from one cut to the other. Its cut leaves two unlike faces.", "r²SCAN+rVV10": -2.153, "r²SCAN": -2.042, "PBEsol": -1.88, "LDA": -2.116, "one-shot HSE06": -2.005, "HSE06": -2.008}, {"member": "n = 2", "r²SCAN+rVV10": -1.94, "r²SCAN": -1.717, "PBEsol": -1.618, "LDA": -2.02, "one-shot HSE06": -1.538, "HSE06": -1.539}], "agreement": {"margin": 0.03, "all methods": {"on_each_member's_sign": {"agree": 2, "disagree": 0}, "on_each_pair's_order": {"agree": 1, "disagree": 0}}, "r²SCAN against r²SCAN+rVV10": {"on_each_member's_sign": {"agree": 2, "disagree": 0}, "on_each_pair's_order": {"agree": 1, "disagree": 0}, "mean_difference": 0.167, "mean_absolute_difference_as_percent_of_the_mean_size": 8.2, "mean_absolute_difference_in_changes_between_members_as_percent_of_their_mean_size": 52.6}, "PBEsol against r²SCAN+rVV10": {"on_each_member's_sign": {"agree": 2, "disagree": 0}, "on_each_pair's_order": {"agree": 1, "disagree": 0}, "mean_difference": 0.297, "mean_absolute_difference_as_percent_of_the_mean_size": 14.5, "mean_absolute_difference_in_changes_between_members_as_percent_of_their_mean_size": 23.0}, "LDA against r²SCAN+rVV10": {"on_each_member's_sign": {"agree": 2, "disagree": 0}, "on_each_pair's_order": {"agree": 1, "disagree": 0}, "mean_difference": -0.0215, "mean_absolute_difference_as_percent_of_the_mean_size": 2.9, "mean_absolute_difference_in_changes_between_members_as_percent_of_their_mean_size": 54.9}, "one-shot HSE06 against r²SCAN+rVV10": {"on_each_member's_sign": {"agree": 2, "disagree": 0}, "on_each_pair's_order": {"agree": 1, "disagree": 0}, "mean_difference": 0.275, "mean_absolute_difference_as_percent_of_the_mean_size": 13.4, "mean_absolute_difference_in_changes_between_members_as_percent_of_their_mean_size": 119.2}, "HSE06 against r²SCAN+rVV10": {"on_each_member's_sign": {"agree": 2, "disagree": 0}, "on_each_pair's_order": {"agree": 1, "disagree": 0}, "mean_difference": 0.273, "mean_absolute_difference_as_percent_of_the_mean_size": 13.3, "mean_absolute_difference_in_changes_between_members_as_percent_of_their_mean_size": 120.2}}}, {"quantity": "the mean surface stress, in N/m", "methods_and_checks": ["Single points, in VASP unless another code is named, on r²SCAN+rVV10 structures that the learned potential PET-MAD searched, at 0 K with static nuclei. One-shot HSE06 is HSE06's energy and levels on r²SCAN+rVV10's orbitals, without self-consistency. It hasn't been checked against measurements. A search with twice the effort, from another seed, found a lower form, by over 0.02 J/m², in 3 of 34 films with an ending or moved ions that keep their phase. The largest gain was 0.09 J/m², or 8% of their mean surface energy. The records give the forms so found, but a film with no such start may have missed as much."], "members": [{"member": "n = 1", "note": "It was cut through a plane of cations, which left at least one face grooved or stepped, with its outer plane only partly filled. Its layers here are equal groups of cations in order of their heights as cut, and one may span two planes. It lies on another cut of the crystal than the one that breaks the fewest bonds, on which it ended higher or left its phase. Like films may lie on either cut, and a difference between them can be mainly due to that. The bare film that its change counts from lies on another cut of the crystal, so that change includes rearranging the film from one cut to the other. Its cut leaves two unlike faces.", "r²SCAN+rVV10": -0.89}, {"member": "n = 2", "r²SCAN+rVV10": -1.03}]}]}